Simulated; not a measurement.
{"formula": "Sr4MgAu", "space_group": "P2_1/m", "property": "relaxed structure and formation energy", "method": {"name": "r²SCAN", "program": "dft", "known_error": "On alloys and other crystals with few anions or none in our tests, it missed measured formation enthalpies by 0.05 eV per atom and volumes by 1.5% on average. Its competing phases and elements may have used any of our builds. Put on one zero, their energies agreed within 0.13 meV per atom in nine of ten, but about one magnetic run in fifty ended in another state."}, "notes": ["A learned potential took the relaxation's first steps, and DFT finished it. No distortion of lower symmetry was looked for, except any that an order of spins or orbitals brings, so the crystal may be unstable against one.", "The values with spin–orbit coupling rest on a further run, with no atom moved and the spins started along c. All the others leave it out.", "The hull is built from a list of measured and predicted phases of these elements, in the same method. Most of those were relaxed by a learned potential and then loosely by DFT, which in a few left the potential's cell as it was.", "In our tests the cohesive energies of 22 transition metals missed by 0.4 eV per atom on average, and a compound carries its elements' errors in proportion.", "The states at the Fermi level are averaged over about 0.1 eV.", "A label such as Sr1 counts that element's sites, in the structure's order.", "The formation energy is relative to fcc Sr (ferromagnetic in r²SCAN, unlike the real metal; the moments lower that metal by about 8 meV per Sr atom), hcp Mg and fcc Au.", "Our list of phases has no other structure of this formula, so none was compared."], "caution": "Some of these results are doubtful; see the notes after them.", "structure": {"cell": {"a": 6.389, "b": 8.218, "c": 9.465, "beta": 101.62}, "sites": [["Sr", "2e", 0.1192, 0.25, 0.0556], ["Sr", "2e", 0.7838, 0.25, 0.6376], ["Sr", "4f", 0.3403, 0.5145, 0.7611], ["Mg", "2e", 0.2212, 0.25, 0.4299], ["Au", "2e", 0.6111, 0.25, 0.9603]], "relaxed_in": "r²SCAN", "before_relaxation": {"source": "a calculated one from the Alexandria database", "space_group": "P2_1/m", "cell": {"a": 6.458, "b": 8.055, "c": 9.484, "beta": 101.1}, "sites": [["Sr", "2e", 0.1279, 0.25, 0.0598], ["Sr", "2e", 0.788, 0.25, 0.6394], ["Sr", "4f", 0.3365, 0.5127, 0.7578], ["Mg", "2e", 0.2243, 0.25, 0.4315], ["Au", "2e", 0.6234, 0.25, 0.9597]]}}, "values": {"formation_energy_eV_per_atom": -0.26, "energy_above_hull_meV_per_atom": 67, "cohesive_energy_eV_per_atom": 2.31, "band_gap_eV": 0.0, "states_at_fermi_level_per_eV_per_atom": 0.84, "unenhanced_sommerfeld_coefficient_mJ_per_K2_per_mol_of_atoms": 1.97, "density_g_per_cm3": 3.9, "volume_Å3_per_atom": 40.56, "magnetic_order": "ferromagnetic", "kind_of_order_is_decided_in_this_method": false, "net_moment_μB_per_formula_unit": 0.28, "formation_energy_with_spin_orbit_eV_per_atom": -0.263, "band_gap_with_spin_orbit_eV": 0.0, "dimensions_of_bonding": 3, "is_polar": false, "nearest_neighbours_Å": {"Sr–Au": 3.16, "Sr–Mg": 3.47}, "neighbours": {"Sr1": "2 Au at 3.19 and 3.44 Å, 1 Mg at 3.47 Å and 7 Sr at 4.01 to 4.17 Å", "Sr2": "1 Au at 3.45 Å, 4 Mg (2 at 3.73 and 2 at 4.16 Å) and 7 Sr at 3.93 to 4.17 Å", "Sr3": "2 Au at 3.16 and 3.23 Å (89° apart), 3 Mg (1 at 3.76, 1 at 4.11 and 1 at 4.16 Å) and 7 Sr at 3.87 to 4.17 Å", "Mg": "11 Sr at 3.47 to 4.16 Å", "Au": "7 Sr at 3.16 to 3.45 Å"}, "lowest_mixture_of_other_formulas": [{"formula": "Sr5Au2", "space_group": "C2/c", "share_of_atoms": 0.583, "formation_energy_eV_per_atom": -0.513, "structure_is_by_analogy": true}, {"formula": "SrMg2", "space_group": "P6_3/mmc", "share_of_atoms": 0.25, "formation_energy_eV_per_atom": -0.111, "structure_is_from": "the Materials Project"}, {"formula": "Sr", "share_of_atoms": 0.167}], "energy_above_that_mixture_meV_per_atom": 67}, "notes_on_the_results": {"notes": ["The magnetic order is undecided, since no order with opposed spins was tried. DFT often gives a metal weak moments that the real one lacks, so this one's may not be real.", "Its states at the Fermi level have no value with spin–orbit coupling, since the ground state and the further runs with it and without it don't all have the same net moment, which may or may not be the coupling's doing."]}, "run_times": {"relaxation_and_ground_state": ["The learned potential PET-MAD, first guess at the structure, which DFT may not use (12 atoms): 10 s on 4 vCPUs (Intel Xeon).", "r²SCAN single point, 2 runs (12 atoms): 17 s (72 k-points, light settings) and 80 s (24 k-points, spin-polarised) on 4 vCPUs.", "r²SCAN single point, 2 runs (12 atoms, 72 k-points, spin-polarised, light settings): 18 to 24 s each on 16 vCPUs (AMD EPYC).", "r²SCAN relaxation, 4 runs (12 atoms): from 22 s (168 k-points, 3 steps) to 1.8 min (180 k-points, spin-polarised, 3 steps) on 16 vCPUs, summing to 4.3 min.", "r²SCAN single point with band energies (12 atoms, 180 k-points, bands at 171 k-points, spin-polarised): 96 s on 16 vCPUs (AMD EPYC).", "r²SCAN single point with density of states (12 atoms, 36 k-points, 288-point k-mesh for the density of states, spin-polarised): 39 s on 16 vCPUs (AMD EPYC).", "r²SCAN+SOC single point with density of states (12 atoms, 36 k-points, 288-point k-mesh for the density of states): 2.5 min on 16 vCPUs (AMD EPYC).", "Together these used 2.7 vCPU-hours."]}}